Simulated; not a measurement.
{"formula": "K3Mn2Br8", "space_group": "R-3m", "property": "orbital make-up of the electronic states", "method": {"name": "r²SCAN+U+rVV10 (U = 1.7 eV on Mn), with Löwdin's projections of the states", "program": "our DFT code", "known_error": "In our tests on eleven compounds of Cr to Ni, VASP's U, which acts on other orbitals than our DFT code's, gave the d states 1 to 9 points more of the valence edge, in one made the lowest empty state another band's, and moved the d states' centre up by up to 0.4 eV and the anion's p down by up to 0.6 in the five where those were compared, while another choice of orbitals often changes a share by 10 to 60% of itself."}, "notes": ["Our DFT code projects the states on free atoms' orbitals, made orthogonal by Löwdin's method, and our own script averages over energy, so counts and shares are approximate.", "A shell's centre is the mean energy of the middle 80% of its filled states, over all its element's atoms, and its marks are the means around their 10% and 90% points. Its count includes its share of the bonds, so a formally empty shell has one too.", "Energies are from the Fermi level, and states are counted down to −12 eV, or −17 for K 3p and Br 4p. A shell may have gaps between its marks, so its centre is a mean and needn't be a level. Weight in a distant band can pull a mark far out, and the centre too.", "The U lowers the filled states of the shell that it acts on and raises the empty ones, so these figures depend on its size.", "Densities of states are of both spins, and are converged to about 5%, except beside narrow peaks and in dips. Those at the Fermi level are averaged over about 0.1 eV, so beside a steep edge they take in its tail.", "The empty d shell of K isn't projected on, though those of Ca, Sr and Ba are. So the other atoms' figures take in part of that weight, and can read up to about a fifth higher than they would beside one of those three.", "The rest of the states lies in shells that aren't named, such as most elements' outer s, or in no orbital, as between the atoms. Most metals' empty p shells aren't projected on, so their neighbours' counts and shares take in part of that weight.", "These states are calculated without spin–orbit coupling, which would split Br 4p.", "The remaining notes are on the crystal's structure and ground state.", "r²SCAN+U+rVV10 can choose the wrong magnetic order, or give one to a crystal that really has none."], "caution": "The crystal's structure or ground state is in some doubt; see the notes after the results.", "values": {"filled_shells": {"K 3p": {"electrons_per_atom": 6.0, "centre_eV": -12.7, "lower_mark_eV": -12.8, "upper_mark_eV": -12.6}, "Mn 3d": {"electrons_per_atom": 5.2, "centre_eV": -3.22, "lower_mark_eV": -4.0, "upper_mark_eV": -0.9}, "Br 4p": {"electrons_per_atom": 5.6, "centre_eV": -1.74, "lower_mark_eV": -3.4, "upper_mark_eV": -0.7}}, "states_at_the_fermi_level_per_eV_per_atom": 0.57, "mean_states_per_eV_per_atom_in_ranges_from_the_fermi_level": {"−1.5 to 0 eV": 1.1, "−0.3 to 0 eV": 0.36, "0 to 0.3 eV": 0.26, "0 to 1.5 eV": 0.053}, "shares_at_the_fermi_level_percent": {"Br 4p": 81, "Mn 3d": 18, "the rest": 1}, "states_at_the_fermi_level_per_eV_per_atom_of_its_element": {"Mn 3d": 0.68, "Br 4p": 0.75}}, "structure": {"cell": {"a": 7.358, "c": 27.759}, "sites": [["K", "3a", 0, 0, 0], ["K", "6c", 0, 0, 0.2021], ["Mn", "6c", 0, 0, 0.4024], ["Br", "6c", 0, 0, 0.3145], ["Br", "18h", 0.157, 0.843, 0.1038]], "relaxed_in": "r²SCAN+U+rVV10 (U = 1.7 eV on Mn)", "starting_structure": "a calculated one from the Alexandria database"}, "ground_state": {"method": "r²SCAN+U+rVV10", "program": "our DFT code", "energy_above_hull_meV_per_atom": 106, "magnetic_order": "ferromagnetic", "kind_of_order_is_decided_in_this_method": false}, "notes_on_the_results": {"notes": ["Within 1.5 eV of the Fermi level the density of states, per eV and atom and averaged over about 0.1 eV, is highest (2.00) at −0.85 eV. It stays above half of that from −1.83 to −0.63 eV, which reaches beyond those 1.5 eV. Within 1.5 eV of the Fermi level it is lowest (0.000) at the upper end of that range.", "The remaining notes are on the crystal's structure and ground state.", "The magnetic order is undecided, since the lowest states are too close to rank with confidence.", "The Mn ions lie on a symmetry axis and, by a rough count from the net moment, may have their d level partly filled. Uniform strains that split it led to no clearly lower state, but no run started from a Jahn–Teller distortion that alternates from ion to ion. So r²SCAN+U+rVV10 could have missed a gap that needs such a distortion, or an order of the orbitals or charges.", "The electrons with a U may settle in several states, and this is the lowest that a search found in this cell.", "The crystal comes out as a metal with its U, which suits insulators: a U favours moments, and an order of charges or orbitals that would open a gap can be missed."]}, "run_times": {"this_property": ["Our DFT code, r²SCAN+U+rVV10 single point with density of states (13 atoms, 6×6×6 k-mesh, 11×11×11 k-mesh for the density of states, spin-polarised): 66 s on 16 vCPUs (AMD EPYC)."]}}